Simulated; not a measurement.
{"formula": "TaFeGe", "space_group": "Pnma", "property": "electric field gradients and quadrupole couplings", "method": {"name": "r²SCAN", "program": "dft", "known_error": "In our tests on 74 crystals, none a known magnet or with a U, 83 quadrupole couplings lay typically 10% from the measured ones, but small ones can be far off, and in four salts with nearly degenerate d orbitals Fe's Mössbauer splittings were mostly 1.6 to 3 times too large."}, "notes": ["The gradients are for atoms at rest. Vzz is the tensor's principal value of largest size. A coupling is the size of eQVzz/h, for the isotope's tabulated quadrupole moment Q (Stone, IAEA, INDC(NDS)-0833, 2021).", "Spin–orbit coupling is left out, which can move the gradients at and beside Ta. In our tests it moved some heavy elements' by next to nothing, and Bi's in Bi₂Se₃ by over half.", "The gradients are those of the magnetic state, whose order, uneven filling of the orbitals or slight distortion can give a site a gradient or an asymmetry that the structure's symmetry forbids. Where it makes a site's atoms differ, the largest is given. An NQR line leaves out the hyperfine field of that order, which would split it.", "The remaining notes are on the crystal's structure and ground state.", "r²SCAN can give a metal moments that are too large, or that the real one lacks, and can choose the wrong order."], "caution": "Some of these results are doubtful; see the notes after them.", "structure": {"cell": {"a": 6.414, "b": 3.564, "c": 7.627}, "sites": [["Ta", "4c", 0.0378, 0.25, 0.1627], ["Fe", "4c", 0.1351, 0.25, 0.5616], ["Ge", "4c", 0.2634, 0.25, 0.8643]], "relaxed_in": "r²SCAN", "starting_structure": "a calculated one from the Materials Project"}, "values": {"sites": {"Ta": {"Vzz_1e21_V_per_m2": -5.7, "asymmetry": 0.3, "isotope": "181Ta", "quadrupole_coupling_size_MHz": 437, "highest_NQR_line_MHz": 92.8}, "Fe": {"Vzz_1e21_V_per_m2": -1.64, "asymmetry": 0.56}, "Ge": {"Vzz_1e21_V_per_m2": 1.41, "asymmetry": 0.4, "Vzz_axis": "towards a neighbouring Fe", "isotope": "73Ge", "quadrupole_coupling_size_MHz": 6.68, "highest_NQR_line_MHz": 1.1}}}, "ground_state": {"method": "r²SCAN", "program": "dft", "energy_above_hull_meV_per_atom": 0, "magnetic_order": "antiferromagnetic"}, "notes_on_the_results": {"notes": ["By Löwdin's projections, Ge's p orbital along the axis of Vzz holds 1.12 electrons, and the two across it 1.11 each on average. These counts move charge from anions to cations, so they compare only between sites with like neighbours, and to about 0.03 electron. In our tests an imbalance of under 0.2 electron followed the gradient poorly.", "At Ta and Fe, a coarser mesh of k-points may change the gradient by up to a quarter, or by 0.04 × 10²¹ V/m² where it is small."]}, "run_times": {"this_property": ["r²SCAN single point with electric field gradients, 2 runs (12 atoms, spin-polarised): 46 s (540 k-points) and 75 s (1,008 k-points) on 16 vCPUs (AMD EPYC).", "r²SCAN single point (12 atoms, 528 k-points, spin-polarised): 59 s on 16 vCPUs (AMD EPYC).", "Together these used 48 vCPU-minutes."]}}